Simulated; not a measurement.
{"formula": "ScZr3Zn8", "space_group": "R3m", "property": "orbital make-up of the electronic states", "method": {"name": "r²SCAN, with Löwdin's projections of the states", "program": "our DFT code", "known_error": "In our tests on 61 crystals, our DFT code and VASP agreed within 0.05 eV on a centre and 1 point on a share nine times in ten, but another choice of orbitals often changes a share by 10 to 60% of itself, and typically moves a centre by 0.1 eV, or by 0.3 for an early metal's d and 0.7 for a metal's p."}, "notes": ["Our DFT code projects the states on free atoms' orbitals, made orthogonal by Löwdin's method, and our own script averages over energy, so counts and shares are approximate.", "A shell's centre is the mean energy of the middle 80% of its filled states, over all its element's atoms, and its marks are the means around their 10% and 90% points. Its count includes its share of the bonds, so a formally empty shell has one too.", "In our tests against measurement (in arXiv:1505.05245 and arXiv:2007.11150), r²SCAN put the d states of Zn and Cd 1.6 to 3.2 eV too high.", "Energies are from the Fermi level, and states are counted down to −17 eV. A shell may have gaps between its marks, so its centre is a mean and needn't be a level. Weight in a distant band can pull a mark far out, and the centre too.", "Densities of states are of both spins, and are converged to about 5%, except beside narrow peaks and in dips. Those at the Fermi level are averaged over about 0.1 eV, so beside a steep edge they take in its tail.", "The rest of the states lies in shells that aren't named, such as most elements' outer s, or in no orbital, as between the atoms. Most metals' empty p shells aren't projected on, so their neighbours' counts and shares take in part of that weight.", "The d shell of Sc is wide enough to take in part of the neighbours' states, so its weight in the filled states and at the Fermi level can be too high.", "The remaining notes are on the crystal's structure and ground state.", "r²SCAN can give a metal moments that are too large, or that the real one lacks, and can choose the wrong order."], "structure": {"cell": {"a": 5.199, "c": 25.488}, "sites": [["Sc", "3a", 0, 0, 0], ["Zr", "3a", 0, 0, 0.1257], ["Zr", "3a", 0, 0, 0.4991], ["Zr", "3a", 0, 0, 0.6237], ["Zn", "3a", 0, 0, 0.312], ["Zn", "3a", 0, 0, 0.812], ["Zn", "9b", 0.167, 0.833, 0.3952], ["Zn", "9b", 0.1667, 0.8333, 0.8957]], "relaxed_in": "r²SCAN", "starting_structure": "a calculated one from the Alexandria database"}, "values": {"filled_shells": {"Sc 3d": {"electrons_per_atom": 2.2, "centre_eV": -1.24, "lower_mark_eV": -5.0, "upper_mark_eV": -0.2}, "Zr 4d": {"electrons_per_atom": 3.6, "centre_eV": -1.53, "lower_mark_eV": -5.2, "upper_mark_eV": -0.3}, "Zn 3d": {"electrons_per_atom": 9.9, "centre_eV": -7.36, "lower_mark_eV": -7.9, "upper_mark_eV": -6.9}}, "states_at_the_fermi_level_per_eV_per_atom": 0.35, "mean_states_per_eV_per_atom_in_ranges_from_the_fermi_level": {"−1.5 to 0 eV": 0.67, "−0.3 to 0 eV": 0.5, "0 to 0.3 eV": 0.42, "0 to 1.5 eV": 0.46}, "shares_at_the_fermi_level_percent": {"Zr 4d": 50, "Sc 3d": 16, "Zn 3d": 2, "the rest": 32}, "states_at_the_fermi_level_per_eV_per_atom_of_its_element": {"Sc 3d": 0.69, "Zr 4d": 0.69, "Zn 3d": 0.01}}, "ground_state": {"method": "r²SCAN", "program": "our DFT code", "energy_above_hull_meV_per_atom": 15, "magnetic_order": "ferromagnetic"}, "notes_on_the_results": {"notes": ["Within 1.5 eV of the Fermi level the density of states, per eV and atom and averaged over about 0.1 eV, is highest (0.94) at −0.70 eV. It stays above half of that from −1.68 to −0.12 eV, which reaches beyond those 1.5 eV. Within 1.5 eV of the Fermi level it is lowest (0.22) at +1.20 eV."]}, "run_times": {"this_property": ["Our DFT code, r²SCAN single point with density of states (12 atoms, 8×8×8 k-mesh, 15×15×15 k-mesh for the density of states, spin-polarised): 2.3 min on 16 vCPUs (AMD EPYC)."]}}